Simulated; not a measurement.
{"formula": "BaCo2(PO4)2", "space_group": "R-3", "property": "effective masses", "method": {"name": "r²SCAN+U without spin–orbit coupling or phonons, as the bare bands' conductivity masses, averaged over each edge's carriers at 300 K", "program": "The DFT code and BoltzTraP2 26.3.1"}, "notes": ["A carrier's mass is the harmonic mean over directions.", "The distance to the next band is the least at one k-point, among the states within 0.1 eV of the edge.", "A density-of-states mass is that of one band with both spins which would hold as many carriers.", "The moments are held in their order, which a real crystal may have lost at 300 K. Another order, even of nearly the same energy, can halve or double a heavy mass.", "Values are capped at 50 mₑ. A heavier mass is only rough, and the interpolation's noise can make it far too light.", "These masses can depend strongly on the U, and with the same U two codes differed by a quarter in one of our tests. Real carriers in such a crystal may hop as small polarons, which are left out.", "Coordinates of k are in the reciprocal axes of the conventional cell.", "The remaining notes are on the crystal's structure and ground state.", "In our tests on oxides, the gap in r²SCAN with a U missed measured ones by 0.5 eV on average, and was about as often too wide as too narrow.", "r²SCAN+U can choose the wrong magnetic order, or give one to a crystal that really has none."], "caution": "Some of these results are doubtful; see the notes after them.", "structure": {"cell": {"a": 4.86, "c": 23.267}, "sites": [["Ba", "3a", 0, 0, 0], ["Co", "6c", 0, 0, 0.1703], ["P", "6c", 0, 0, 0.4256], ["O", "6c", 0, 0, 0.3605], ["O", "18f", 0.0116, 0.309, 0.5526]], "relaxed_in": "r²SCAN+U (U = 2.3 eV on Co)", "starting_structure": "a calculated one from the Materials Project"}, "values": {"electron_mass_mₑ": 6.6, "electron_masses_by_direction_mₑ": {"in the ab plane": 4.5, "along c": "over 50"}, "electron_density_of_states_mass_mₑ": 4.2, "effective_density_of_conduction_states_at_300_K_per_cm3": 2.1e+20, "conduction_bottom_at": "Γ", "distance_to_the_next_conduction_band_of_its_spin_eV": 0.36, "distance_to_the_conduction_bottom_of_the_other_spin_eV": 1.77, "hole_mass_mₑ": 7.4, "hole_masses_by_direction_mₑ": {"in the ab plane": 5.0, "along c": "over 50"}, "hole_density_of_states_mass_mₑ": 9.1, "effective_density_of_valence_states_at_300_K_per_cm3": 6.9e+20, "valence_top_at": "near k = (0.33, 0.33, 0)", "distance_to_the_next_valence_band_of_its_spin_eV": 0.5, "distance_to_the_valence_top_of_the_other_spin_eV": 0.35}, "ground_state": {"method": "r²SCAN+U", "program": "dft", "energy_above_hull_meV_per_atom": 0, "magnetic_order": "ferromagnetic", "kind_of_order_is_decided_in_this_method": false}, "notes_on_the_results": {"notes": ["Electrons, whose edge lies at Γ: 4.45 mₑ in the ab plane and 240 along c, with a harmonic mean of 6.61. Their density-of-states mass, that of one band with both spins which would hold as many carriers as all their valleys do, is 4.15 mₑ. At the edge's own wavevector, the next band of its spin lies 0.55 eV higher. Among the states within 0.1 eV of the edge, that vertical distance falls to about 0.36 eV. The other spin's edge lies about 1.77 eV higher.", "Holes, whose edge lies at a point near k = (0.33, 0.33, 0): 4.96 mₑ in the ab plane and 4900 along c, with a harmonic mean of 7.44. Their density-of-states mass, that of one band with both spins which would hold as many carriers as all their valleys do, is 9.12 mₑ. At the edge's own wavevector, the next band of its spin lies 0.68 eV lower. Among the states within 0.1 eV of the edge, that vertical distance falls to about 0.50 eV. The other spin's edge lies about 0.35 eV lower.", "The remaining notes are on the crystal's structure and ground state.", "The crystal's relaxation began in space group P-1 with 13 atoms in the primitive cell, and ended within 0.03 Å of the higher symmetry of space group R-3.", "The magnetic order is undecided, since the lowest states are too close to rank with confidence."], "on_the_method": {"known_error": "We have no test on magnets or on bands as narrow as its electrons' and holes', whose masses depend strongly on the functional and the U, and whose real carriers often hop as small polarons."}}, "run_times": {"this_property": ["r²SCAN+U single point with band energies, 5 runs (13 atoms, 256 k-points, spin-polarised): from 9 s (bands at 1 k-point) to 24 s (bands at 320 k-points) on 16 vCPUs (AMD EPYC), summing to 86 s.", "BoltzTraP2, band interpolation and Boltzmann transport (13 atoms, 4 bands, 320 irreducible k-points): 7 s on 4 vCPUs (Intel Xeon).", "Together these used 23 vCPU-minutes."]}}